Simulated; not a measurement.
{"formula": "PbC10N2H8Br2", "space_group": "C2/m", "property": "phonon spectrum", "method": {"name": "harmonic phonons by finite displacements in r²SCAN+rVV10", "program": "Our DFT code for the forces and phonopy 4.13 for the interpolation, with our own scripts for the force constants and sums", "known_error": "In our tests of r²SCAN, 11 of 136 crystals with a measured structure had an imaginary mode, and in 7 crystals whose lowest mode was at 20i to 73i cm⁻¹, VASP's lay within 9 cm⁻¹ of it."}, "notes": ["The LO–TO splitting is from Born charges and ε∞ found by perturbation theory in our DFT code with r²SCAN.", "The optical frequencies at Γ are without the shift of the longitudinal modes.", "The zone's boundary is listed only where a wave doubles the cell.", "The dispersion's lines are in the reciprocal axes of the conventional cell, and run from Γ up to the wave that doubles the primitive cell. A point with * is interpolated, which is least sure for the lowest branches, and can make a real mode imaginary. At ζ = 0 the longitudinal modes have their shift for that direction. On a superlattice under 10 Å across, a low mode with * can be off by half or more, as one was in our test of HfVGe. Here the interpolation may well make the lowest modes too soft.", "A negative frequency is an imaginary one.", "Wavevectors q are in the reciprocal axes of the conventional cell.", "The vibrations are calculated without spin–orbit coupling, which can shift them with such heavy atoms.", "The remaining notes are on the crystal's structure and ground state.", "Without spin–orbit coupling, the gap in r²SCAN+rVV10 of a halide of Tl or Pb is typically about 10% too narrow."], "caution": "Some of these results are doubtful; see the notes after them.", "values": {"has_imaginary_modes": null, "highest_frequency_cm-1": 3198, "optical_frequencies_at_gamma_cm-1": [45, 47, 50, 52, 68, 70, 73, 84, 95, 105, 112, 118, 128, 133, 202, 239, 364, 374, 390, 427, 454, 583, 629, 668, 687, 746, 751, 779, 823, 870, 876, 898, 989, 995, 1002, 1009, 1017, 1028, 1056, 1085, 1111, 1122, 1152, 1242, 1271, 1297, 1303, 1309, 1364, 1367, 1442, 1455, 1516, 1549, 1564, 1596, 1633, 1634, 3136, 3137, 3138, 3139, 3182, 3183, 3196, 3197], "highest_longitudinal_frequency_at_gamma_cm-1": 3198, "frequencies_at_zone_boundary_cm-1": {"q = (0, 0, 1/2)": [-34, 19, 36, 42, 45, 51, 54, 67, 69, 75, 92, 92, 97, 116, 121, 125, 135, 201, 247, 364, 377, 394, 427, 455, 585, 629, 667, 685, 746, 751, 778, 826, 869, 877, 899, 990, 996, 1002, 1010, 1016, 1028, 1055, 1084, 1110, 1122, 1152, 1244, 1268, 1299, 1302, 1311, 1365, 1367, 1444, 1454, 1515, 1548, 1564, 1595, 1632, 1633, 3136, 3138, 3138, 3140, 3182, 3183, 3196, 3197], "q = (1, 0, 1/2)": [-23, 28, 40, 42, 47, 53, 59, 65, 69, 78, 83, 84, 98, 115, 116, 124, 139, 202, 247, 364, 380, 390, 427, 457, 580, 629, 667, 685, 746, 752, 779, 831, 873, 874, 894, 988, 998, 1005, 1008, 1016, 1028, 1054, 1085, 1110, 1123, 1152, 1243, 1268, 1299, 1303, 1311, 1365, 1365, 1443, 1456, 1516, 1548, 1564, 1595, 1632, 1633, 3136, 3138, 3138, 3140, 3182, 3183, 3196, 3197], "q = (1/2, 1/2, 1/2)": [-12, 35, 40, 44, 44, 57, 62, 63, 68, 80, 80, 94, 112, 114, 123, 130, 138, 203, 246, 349, 379, 392, 427, 457, 583, 634, 667, 685, 746, 752, 778, 829, 872, 875, 896, 989, 997, 1004, 1009, 1019, 1026, 1055, 1086, 1107, 1123, 1152, 1245, 1267, 1299, 1302, 1311, 1365, 1366, 1443, 1455, 1517, 1546, 1564, 1595, 1632, 1633, 3136, 3137, 3139, 3139, 3182, 3183, 3196, 3198], "q = (1, 0, 0)": [17, 19, 25, 40, 47, 49, 50, 60, 76, 82, 84, 88, 107, 107, 121, 131, 136, 203, 239, 364, 377, 388, 427, 456, 578, 629, 668, 685, 746, 752, 779, 829, 872, 874, 894, 987, 996, 1004, 1007, 1017, 1031, 1056, 1085, 1110, 1123, 1152, 1247, 1270, 1296, 1304, 1309, 1365, 1365, 1444, 1453, 1516, 1548, 1566, 1595, 1634, 1635, 3136, 3137, 3139, 3139, 3182, 3183, 3197, 3197], "q = (1/2, 1/2, 0)": [18, 29, 38, 39, 40, 46, 62, 68, 75, 80, 82, 102, 103, 115, 125, 133, 143, 202, 238, 351, 375, 389, 427, 456, 580, 635, 668, 686, 746, 751, 779, 826, 872, 874, 896, 988, 995, 1003, 1008, 1020, 1026, 1056, 1087, 1108, 1123, 1152, 1247, 1268, 1297, 1303, 1308, 1364, 1367, 1443, 1454, 1518, 1547, 1565, 1596, 1634, 1635, 3136, 3137, 3139, 3139, 3182, 3183, 3196, 3197]}, "dispersion_cm-1": {"(ζ, 0, 0)": {"ζ = 0": [0, 0, 0, 45, 47, 50, 52, 70, 71, 73, 84, 95, 105, 112, 120, 128, 148, 203, 239, 364, 374, 390, 427, 454, 583, 629, 668, 687, 746, 751, 779, 824, 870, 876, 898, 989, 995, 1002, 1009, 1017, 1028, 1056, 1085, 1111, 1122, 1152, 1242, 1271, 1297, 1303, 1309, 1364, 1367, 1444, 1455, 1516, 1549, 1565, 1596, 1633, 1634, 3136, 3137, 3138, 3139, 3182, 3183, 3196, 3198], "ζ = 1/2*": [18, 21, 34, 41, 46, 48, 52, 58, 75, 75, 82, 101, 104, 107, 121, 129, 145, 203, 239, 364, 375, 389, 427, 455, 580, 629, 668, 687, 746, 751, 779, 826, 870, 875, 896, 988, 995, 1003, 1008, 1017, 1030, 1056, 1085, 1111, 1123, 1152, 1244, 1270, 1297, 1303, 1309, 1365, 1366, 1444, 1454, 1516, 1548, 1565, 1596, 1634, 1634, 3137, 3137, 3139, 3139, 3182, 3183, 3196, 3197], "ζ = 1": [17, 19, 25, 40, 47, 49, 50, 60, 76, 82, 84, 88, 107, 107, 121, 131, 136, 203, 239, 364, 377, 388, 427, 456, 578, 629, 668, 685, 746, 752, 779, 829, 872, 874, 894, 987, 996, 1004, 1007, 1017, 1031, 1056, 1085, 1110, 1123, 1152, 1247, 1270, 1296, 1304, 1309, 1365, 1365, 1444, 1453, 1516, 1548, 1566, 1595, 1634, 1635, 3136, 3137, 3139, 3139, 3182, 3183, 3197, 3197]}, "(0, ζ, 0)": {"ζ = 0": [0, 0, 0, 45, 48, 50, 52, 68, 73, 73, 84, 95, 112, 118, 122, 128, 133, 202, 239, 364, 374, 390, 427, 454, 583, 635, 668, 687, 746, 751, 779, 823, 870, 876, 898, 989, 995, 1002, 1009, 1019, 1028, 1057, 1086, 1111, 1122, 1152, 1244, 1271, 1297, 1303, 1309, 1364, 1367, 1442, 1455, 1516, 1549, 1564, 1596, 1634, 1637, 3136, 3137, 3138, 3139, 3182, 3183, 3196, 3197], "ζ = 1/2*": [10, 18, 31, 37, 44, 51, 67, 68, 73, 83, 84, 93, 109, 117, 124, 132, 136, 202, 238, 352, 376, 389, 427, 455, 580, 635, 668, 686, 746, 751, 780, 826, 872, 874, 896, 988, 995, 1003, 1008, 1019, 1027, 1056, 1087, 1108, 1123, 1151, 1247, 1269, 1297, 1303, 1308, 1364, 1367, 1443, 1454, 1518, 1547, 1565, 1596, 1634, 1636, 3136, 3138, 3138, 3139, 3182, 3183, 3197, 3197], "ζ = 1": [17, 19, 25, 40, 47, 49, 50, 60, 76, 82, 84, 88, 107, 107, 121, 131, 136, 203, 239, 364, 377, 388, 427, 456, 578, 629, 668, 685, 746, 752, 779, 829, 872, 874, 894, 987, 996, 1004, 1007, 1017, 1031, 1056, 1085, 1110, 1123, 1152, 1247, 1270, 1296, 1304, 1309, 1365, 1365, 1444, 1453, 1516, 1548, 1566, 1595, 1634, 1635, 3136, 3137, 3139, 3139, 3182, 3183, 3197, 3197]}, "(0, 0, ζ)": {"ζ = 0": [0, 0, 0, 45, 47, 50, 52, 69, 70, 84, 95, 105, 105, 112, 125, 128, 138, 202, 239, 364, 374, 390, 427, 456, 583, 629, 668, 687, 746, 751, 779, 828, 870, 876, 898, 989, 995, 1002, 1009, 1017, 1028, 1056, 1085, 1111, 1122, 1152, 1242, 1271, 1297, 1303, 1309, 1364, 1367, 1442, 1455, 1516, 1549, 1565, 1596, 1633, 1634, 3136, 3137, 3138, 3139, 3182, 3183, 3196, 3197], "ζ = 1/4*": [-5, 25, 30, 44, 47, 52, 54, 64, 67, 87, 88, 97, 101, 112, 120, 126, 141, 202, 243, 364, 376, 392, 427, 456, 584, 629, 667, 686, 746, 751, 778, 827, 869, 877, 899, 989, 995, 1002, 1009, 1016, 1028, 1056, 1085, 1111, 1122, 1152, 1243, 1269, 1298, 1303, 1310, 1365, 1367, 1443, 1455, 1515, 1549, 1564, 1596, 1632, 1633, 3136, 3137, 3138, 3140, 3182, 3183, 3196, 3197], "ζ = 1/2": [-34, 19, 36, 42, 45, 51, 54, 67, 69, 75, 92, 92, 97, 116, 121, 125, 135, 201, 247, 364, 377, 394, 427, 455, 585, 629, 667, 685, 746, 751, 778, 826, 869, 877, 899, 990, 996, 1002, 1010, 1016, 1028, 1055, 1084, 1110, 1122, 1152, 1244, 1268, 1299, 1302, 1311, 1365, 1367, 1444, 1454, 1515, 1548, 1564, 1595, 1632, 1633, 3136, 3138, 3138, 3140, 3182, 3183, 3196, 3197]}}, "density_of_states": {"bin_width_cm-1": 200, "percent_of_modes": [24, 7, 4, 9, 9, 13, 10, 9, 3, 0, 0, 0, 0, 0, 0, 12], "percent_imaginary": 0.6}, "mean_frequency_cm-1": null, "zero_point_energy_meV_per_atom": null, "vibrational_entropy_J_per_K_mol_atoms": null, "isochoric_heat_capacity_J_per_K_mol_atoms": null}, "structure": {"cell": {"a": 12.064, "b": 12.419, "c": 4.135, "beta": 97.69}, "sites": [["N", "4g", 0, 0.2146, 0], ["H", "8j", 0.1475, 0.2228, 0.8], ["H", "8j", 0.1551, 0.4202, 0.7921], ["Pb", "2a", 0, 0, 0], ["C", "4g", 0, 0.4405, 0], ["C", "8j", 0.0823, 0.2701, 0.8902], ["C", "8j", 0.0856, 0.3815, 0.8858], ["Br", "4i", 0.1825, 0, 0.5722]], "relaxed_in": "r²SCAN+rVV10", "starting_structure": "a measured one from the Crystallography Open Database"}, "ground_state": {"method": "r²SCAN+rVV10", "program": "our DFT code", "energy_above_hull_meV_per_atom": 192, "magnetic_order": "none"}, "notes_on_the_results": {"notes": ["The force constants are from frozen waves at 6 distinct wavevectors, on a superlattice that is at least 8 Å across. One more wave was calculated, where the interpolation was imaginary. 3 further waves were calculated apart, and the interpolation doesn't use them.", "It isn't settled whether any mode is imaginary. The lowest calculated mode is 34i cm⁻¹ at q = (0, 0, 1/2). That mode's stiffness is within the calculation's noise of zero. It has 70% of its kinetic energy on C and 19% on H. H moves furthest.", "The sums over the modes don't count as values, since they need every mode to be real, which is in doubt. With every imaginary mode, which is 0.6% of all, taken as a real one of the same size, the sums over the zone give a mean frequency of 1021 cm⁻¹, a zero-point energy of 189.9 meV per atom, and at 298 K an entropy of 15.6 and a heat capacity of 10.5 J/(K·mol of atoms). The lowest gap in the spectrum runs from 149 to 201 cm⁻¹."]}, "run_times": {"this_property": ["Our DFT code, r²SCAN+rVV10 single point, 268 runs: from 8 s (23 atoms, 96 k-points) to 2.4 min (184 atoms, 15 k-points) on 16 vCPUs (AMD EPYC), summing to 2.3 h.", "Our DFT code, r²SCAN DFPT permittivity and Born charges with their ground state (23 atoms, 64 k-points, further k-points of its own for the field's response): 18 s on 16 vCPUs (AMD EPYC).", "phonopy, phonon spectrum and thermal properties from given force constants (23 atoms): 8 s on 4 vCPUs (AMD EPYC).", "phonopy, phonon density of states from given force constants (23 atoms): 4 s on 4 vCPUs (AMD EPYC).", "phonopy, phonon dispersion from given force constants (23 atoms): 2 s on 4 vCPUs (AMD EPYC).", "Together these used 38 vCPU-hours."]}}